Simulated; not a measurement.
{"formula": "CrSb(SeO3)4", "space_group": "P2_1/c", "property": "band gap", "method": {"name": "HSE06, without phonons or spin–orbit coupling, but for the values that name the coupling", "program": "dft", "known_error": "In our tests on 44 magnetic insulators of 3d metals, HSE06 missed the measured gap, mostly an edge of absorption, by 0.7 eV on average, and was usually too wide."}, "notes": ["Excitations within a partly filled d shell can absorb light far below this gap.", "That is with the moments along c, and is only an estimate, since a magnet's band edges may be other states in the two methods.", "Coordinates of k are in the reciprocal axes of the conventional cell.", "The remaining notes are on the crystal's structure and ground state.", "r²SCAN+U can choose the wrong magnetic order, or give one to a crystal that really has none."], "structure": {"cell": {"a": 7.985, "b": 8.073, "c": 8.048, "beta": 90.57}, "sites": [["Cr", "2a", 0, 0, 0], ["Sb", "2d", 0.5, 0, 0.5], ["Se", "4e", 0.1571, 0.1714, 0.3272], ["Se", "4e", 0.3219, 0.6657, 0.337], ["O", "4e", 0.0222, 0.0351, 0.2414], ["O", "4e", 0.0334, 0.2405, 0.9696], ["O", "4e", 0.2446, 0.5363, 0.4775], ["O", "4e", 0.2582, 0.0266, 0.4622], ["O", "4e", 0.4614, 0.5301, 0.2425], ["O", "4e", 0.4745, 0.7422, 0.9642]], "relaxed_in": "r²SCAN+U (U = 1 eV on Cr)", "starting_structure": "a guess, made by putting other elements into another crystal's structure, and relaxing or resizing it with learned potentials"}, "values": {"band_gap_eV": 3.97, "gap_type": "indirect", "valence_top_at": "zone-boundary point k = (0, 0, 0.5)", "conduction_bottom_at": "Γ", "least_direct_gap_eV": 4.05, "least_direct_gap_at": "Γ", "band_gap_with_spin_orbit_eV": 3.97, "sizes_of_the_largest_moments_within_atomic_spheres_μB": {"Cr": 2.45}}, "ground_state": {"method": "r²SCAN+U", "program": "dft", "energy_above_hull_meV_per_atom": 0, "band_gap_eV": 2.73, "band_gap_with_spin_orbit_eV": 2.73, "magnetic_order": "antiferromagnetic"}, "notes_on_the_results": {"notes": ["Spin–orbit coupling doesn't change the gap in r²SCAN+U on this structure, and so is taken not to change HSE06's."]}, "run_times": {"this_property": ["HSE06 single point with band energies (36 atoms, 3×3×3 k-mesh, bands at 8 k-points, spin-polarised): 1.7 min on 32 vCPUs (Intel Xeon)."]}}